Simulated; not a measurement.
{"step": "Ti(NH)F3* → TiNF3* + H*", "face": "TiN(100)", "about": "Part of a network of reactions for the thermal atomic layer deposition of TiN on itself. The slab was cut from the crystal at rev-vdW-DF2's lattice (a = 4.230 Å), and is 6.4 Å thick, with its lowest 50% of atoms held and N and Ti outermost. In rev-vdW-DF2 it had the lowest surface energy of 6 endings with the film's own formula, of 6 low-index faces that aren't polar, each in its smallest cell. In rev-vdW-DF2's tests of this slab with Cl, CO and an adatom, a finer k-mesh than the energies' moved an energy of adsorption by up to 0.03 eV (1.4%), a wider cell (where the site was the same) by 0.010 eV (0.5%), and more held layers by 0.12 eV (6.2%), where the percentages are of those energies' mean size. Its low work function can bring the program's warning of density in the vacuum, but 7.5 Å more vacuum moved the energies of NH₃, NH₂ and Br by under 0.001 eV (0.1% of their binding). Vibrations are taken on a rigid slab, so by the reduced mass the stretch of a bond to one of its N, other than H's, can be a quarter or more too low.", "method": "Plane-wave PAW DFT in our DFT code. rev-vdW-DF2 made the structures and vibrations, from starts that learned potentials proposed, and r²SCAN+rVV10, optB88-vdW and RPBE are single points on those structures. optB88-vdW is close kin to rev-vdW-DF2, so their agreement shows little, and RPBE has no dispersion, so it binds large fragments too weakly. A star marks what is adsorbed. Each fragment is alone in its cell on a clean face, where a film that grows is crowded and rough. Energies are electronic, with no zero-point energy unless they say so. The slab is Ti48N48, with its lowest 48 atoms held, in a cell of 1.07 nm² by 22.5 Å, with a dipole correction. Its k-mesh is 2×2 shifted for structures and 3×3 for energies, which are extrapolated from a Gaussian smearing of 0.2 eV. Each energy had a search for lower electronic states. rev-vdW-DF2's also tested for a magnet, and the other methods have spin only where it found one. Wavenumbers are with the slab held still, so by the reduced mass the stretch of a bond to one of its atoms is too low, by up to about half where that atom is much the lighter. Reactants and products are each at their lowest found, and apart, from runs that aren't among those timed here. Atoms count as bonded within 1.22 times the sum of their covalent radii plus 0.1 Å, and hollows of different stacking aren't told apart.", "search": "The learned potential PET-MAD began 18 scans and 40 guesses with the bonds half made, and refined the lowest, which it also tried at 24 other places. Another learned potential climbed from 32 copies of the lowest tops. DFT tried 2 of the lowest paths, and a lower one may exist. Moves between sites and conformers are taken to be faster than the step. One calculator jumped between all these structures, which is the likely cause of any warning on its trajectory's energy.", "known_errors": ["Against 15 barriers of small molecules on Ru, Rh, Ir and NiAl, derived from measurements (three are those of functionals that match molecular beams, one of them RPBE), the mean absolute error was 0.41 eV (46% of the mean size) in rev-vdW-DF2, 0.50 (55%) in r²SCAN+rVV10, 0.35 (39%) in optB88-vdW and 0.16 (18%) in RPBE. On average rev-vdW-DF2 put the 7 from the gas 0.56 eV (77%) too low, the 5 splittings on the surface 0.29 eV (31%) too low and the 3 recombinations 0.28 eV (22%) too high. In rev-vdW-DF2, 29 differences between them of over 0.2 eV (0.87 on average) were 58% off, and 86% had the right sign. So rev-vdW-DF2 missed our pass mark (0.2 eV and 25%, with differences under 50% off and 85% right in sign). RPBE met it. Trends between faces are barely tested. No measured case had a halogen, a precursor or a large ligand, or was on Mo or a silicide.", "In all 26 whole reactions that were checked against tabulated enthalpies (of metal halides, carbonyls and RuO₄), all four methods put the way from the gaseous precursor to the film too far uphill, by a mean 1.6 to 1.9 eV a molecule (47% to 57% of the mean size). Their spread doesn't show this error, and how it's shared among the steps is unknown.", "A random 162 steps were searched again on PET-MAD alone, about three times as hard and from another seed. In rev-vdW-DF2 its top was over 0.1 eV lower (about 14% of a typical barrier) in 24, and that much higher in 11. Only 10 of the lower ones were converged saddles that lead to the products, and those were at most 0.5 eV lower.", "As a test of the program alone, VASP made r²SCAN+rVV10 single points on the same structures for 1099 steps of smaller fragments without spin. Its barriers differed from our DFT code's by a mean 0.004 eV (0.6% of their mean size), and by at most 0.03."], "outcome": "The top is a saddle that was converged on DFT's forces, with a negative curvature along its mode. DFT relaxations from its two sides gave the structures before and after it. Those could stop at 0.05 eV/Å, so either may be a shelf and no true minimum.", "top_above_the_reactants_eV": {"rev-vdW-DF2": 1.44, "r²SCAN+rVV10": 1.46, "optB88-vdW": 1.5, "RPBE": 1.53, "range": "0.09 eV, 6% of their mean size (0.06 eV without RPBE)"}, "reaction_energy_eV": {"rev-vdW-DF2": 0.94, "r²SCAN+rVV10": 0.77, "optB88-vdW": 0.83, "RPBE": 0.87, "range": "0.17 eV, 20% of their mean size (0.17 eV without RPBE)", "signs": "agree"}, "rates": {"about": "By transition-state theory, at kT/h over the highest in free energy of the top and the two sides, with no tunnelling, diffusion or count of equivalent paths. Where two fragments meet, a constant is per site, and is to be multiplied by both coverages. The adsorbate's atoms vibrate harmonically on a rigid slab, with imaginary modes and those under 50 cm⁻¹ raised to that, which understates the entropy of what is loosely bound.", "°C": [200, 300, 400], "forward": {"rev-vdW-DF2_zero_point_change_to_the_top_eV": -0.1, "rev-vdW-DF2_prefactor_over_the_top_at_300_°C_per_s": "2.8e+12", "log10_rate_constant_per_s": {"rev-vdW-DF2": [-1.8, 0.7, 2.5], "r²SCAN+rVV10": [-2.0, 0.5, 2.3], "optB88-vdW": [-2.5, 0.1, 2.0], "RPBE": [-2.8, -0.1, 1.8], "range": [1.0, 0.8, 0.7], "range_without_RPBE": [0.7, 0.6, 0.5]}}, "backward": {"rev-vdW-DF2_zero_point_change_to_the_top_eV": 0.0, "rev-vdW-DF2_prefactor_over_the_top_at_300_°C_per_s": "5.4e+12", "log10_rate_constant_per_s": {"rev-vdW-DF2": [7.4, 8.4, 9.0], "r²SCAN+rVV10": [5.4, 6.7, 7.6], "optB88-vdW": [5.6, 6.9, 7.7], "RPBE": [5.7, 7.0, 7.8], "range": [2.0, 1.7, 1.4], "range_without_RPBE": [2.0, 1.7, 1.4]}}}, "in_rev-vdW-DF2": {"apart": {"Ti(NH)F3*": "Ti to 1 N and 4 Ti; F to 1 Ti (×3); N to 1 Ti", "TiNF3*": "Ti to 1 N and 4 Ti; F to 1 Ti (×3); N to 1 Ti", "H*": "H to 1 Ti"}, "along_the_path": {"before": {"eV_against_the_top_on_the_structures_mesh": -1.42, "parting_N5–H6_Å": 1.02, "bonded": "Ti to 1 N and 4 Ti; F to 1 Ti (×3); N to 1 Ti"}, "top": {"eV_against_the_top_on_the_structures_mesh": 0.0, "parting_N5–H6_Å": 1.4, "bonded": "Ti to 1 N and 4 Ti; F to 1 Ti (×3); N to 1 Ti; H to 1 N and 1 Ti"}, "after": {"eV_against_the_top_on_the_structures_mesh": -0.33, "parting_N5–H6_Å": 2.15, "bonded": "Ti to 1 N and 4 Ti; F to 1 Ti (×3); N to 1 Ti; H to 1 N"}}, "at_the_top": {"bonds_to_the_slab_Å": {"Ti1–N(s)": [1.93], "Ti1–Ti(s)": [2.82, 2.95, 3.0, 3.06], "F2–Ti(s)": [2.11], "F3–Ti(s)": [2.07], "F4–Ti(s)": [2.02], "N5–Ti(s)": [1.93], "H6–N(s)": [1.29], "H6–Ti(s)": [2.0]}, "own_bonds_Å": {"Ti1–F2": 1.96, "Ti1–F3": 1.98, "Ti1–F4": 2.11, "Ti1–N5": 1.8}, "bader_charge_e": -1.06, "bader_charges_e": {"Ti1": 2.0, "F2": -0.74, "F3": -0.73, "F4": -0.75, "N5": -1.25, "H6": 0.41}, "work_function_eV": {"clean": 3.17, "with_it": 4.09}, "d_band_centre_of_the_bonded_atoms_when_clean_eV": 0.79, "largest_move_of_a_slab_atom_Å": 0.29, "wavenumbers_cm-1": "1454i 144 164 175 228 240 265 280 304 321 370 388 438 484 571 743 1018 1408", "structure_Å": "Ti1 0.00 0.00 1.92; F2 0.50 -1.89 2.05; F3 -0.07 1.98 2.00; F4 2.08 0.37 1.98; N5 -1.80 -0.07 1.90; H6 -2.19 1.05 1.16; Ti(s) -0.21 2.18 -0.06; Ti(s) 2.33 0.40 -0.02; Ti(s) -2.03 -0.61 0.06; Ti(s) 0.60 -2.19 -0.04; N(s) 0.14 -0.03 0.00; N(s) -2.38 1.68 0.05"}}, "run_times": ["a search for a fragment's poses with the learned potential PET-MAD (102 atoms): 417 s on 16 vCPUs (Intel Xeon).", "a search for a step's saddles with the learned potential PET-MAD (102 atoms): 824 s on 16 vCPUs (Intel Xeon).", "rev-vdW-DF2 search for a saddle and its ends in our DFT code, with the learned potential PET-MAD choosing the steps (102 atoms): 477 s on 16 vCPUs (AMD EPYC).", "rev-vdW-DF2 relaxation of a slab in our DFT code (96 atoms): 72 s on 16 vCPUs (Intel Xeon).", "rev-vdW-DF2 single point on a slab in our DFT code, with a search for lower electronic states, 3 runs (96 to 102 atoms): 50 to 317 s each on 16 vCPUs (AMD EPYC, Intel Xeon).", "r²SCAN+rVV10 single point on a slab in our DFT code, with a search for lower electronic states, 2 runs (96 to 102 atoms): 131 to 334 s each on 16 vCPUs (AMD EPYC, Intel Xeon).", "optB88-vdW single point on a slab in our DFT code, with a search for lower electronic states, 2 runs (96 to 102 atoms): 105 to 219 s each on 16 vCPUs (Intel Xeon).", "RPBE single point on a slab in our DFT code, with a search for lower electronic states, 2 runs (96 to 102 atoms): 47 to 161 s each on 16 vCPUs (Intel Xeon).", "searches for saddles and their ends with a learned potential, and not DFT (102 atoms): 16 s on one shared H100.", "rev-vdW-DF2 force constants of an adsorbate by finite differences in our DFT code (102 atoms): 559 s on 16 vCPUs (Intel Xeon)."]}